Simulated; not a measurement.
{"formula": "YFe3Ge2", "space_group": "P6_3/mmc", "property": "orbital make-up of the electronic states", "method": {"name": "r²SCAN, with Löwdin's projections of the states", "program": "our DFT code", "known_error": "In our tests on 61 crystals, our DFT code and VASP agreed within 0.05 eV on a centre and 1 point on a share nine times in ten, but another choice of orbitals often changes a share by 10 to 60% of itself, and typically moves a centre by 0.1 eV, or by 0.3 for an early metal's d and 0.7 for a metal's p."}, "notes": ["Our DFT code projects the states on free atoms' orbitals, made orthogonal by Löwdin's method, and our own script averages over energy, so counts and shares are approximate.", "A shell's centre is the mean energy of the middle 80% of its filled states, over all its element's atoms, and its marks are the means around their 10% and 90% points. Its count includes its share of the bonds, so a formally empty shell has one too.", "Energies are from the Fermi level, and states are counted down to −12 eV, or −17 for Y 4d, Ge 4s and Ge 4p. A shell may have gaps between its marks, so its centre is a mean and needn't be a level. Weight in a distant band can pull a mark far out, and the centre too.", "Densities of states are of both spins, and are converged to about 5%, except beside narrow peaks and in dips. Those at the Fermi level are averaged over about 0.1 eV, so beside a steep edge they take in its tail.", "The rest of the states lies in shells that aren't named, such as most elements' outer s, or in no orbital, as between the atoms. Most metals' empty p shells aren't projected on, so their neighbours' counts and shares take in part of that weight.", "The d shell of Y is wide enough to take in part of the neighbours' states, so its weight in the filled states and at the Fermi level can be too high.", "The remaining notes are on the crystal's structure and ground state.", "r²SCAN puts the magnetic metals Cr, Fe and Co too low in energy beside many of their compounds, so one that has been made can seem unstable, most of all where that element is among its competing phases.", "r²SCAN can give a metal moments that are too large, or that the real one lacks, and can choose the wrong order."], "caution": "The crystal's structure or ground state is in some doubt; see the notes after the results.", "values": {"filled_shells": {"Y 4d": {"electrons_per_atom": 2.2, "centre_eV": -2.32, "lower_mark_eV": -7.5, "upper_mark_eV": -0.4}, "Fe 3d": {"electrons_per_atom": 6.8, "centre_eV": -2.65, "lower_mark_eV": -4.7, "upper_mark_eV": -0.8}, "Ge 4s": {"electrons_per_atom": 1.4, "centre_eV": -9.4, "lower_mark_eV": -10.7, "upper_mark_eV": -5.4}, "Ge 4p": {"electrons_per_atom": 3.2, "centre_eV": -3.52, "lower_mark_eV": -5.6, "upper_mark_eV": -1.3}}, "states_at_the_fermi_level_per_eV_per_atom": 0.56, "mean_states_per_eV_per_atom_in_ranges_from_the_fermi_level": {"−1.5 to 0 eV": 0.72, "−0.3 to 0 eV": 0.57, "0 to 0.3 eV": 0.61, "0 to 1.5 eV": 0.58}, "shares_at_the_fermi_level_percent": {"Fe 3d": 62, "Y 4d": 16, "Ge 4p": 14, "Ge 4s": 1, "the rest": 7}, "states_at_the_fermi_level_per_eV_per_atom_of_its_element": {"Y 4d": 0.55, "Fe 3d": 0.7, "Ge 4s": 0.024, "Ge 4p": 0.24}}, "structure": {"cell": {"a": 4.027, "c": 13.624}, "sites": [["Y", "2b", 0, 0, 0.25], ["Fe", "2a", 0, 0, 0], ["Fe", "4f", "1/3", "2/3", 0.0684], ["Ge", "4f", "1/3", "2/3", 0.6136]], "relaxed_in": "r²SCAN", "starting_structure": "a calculated one from the Open Quantum Materials Database"}, "ground_state": {"method": "r²SCAN", "program": "our DFT code", "energy_above_hull_meV_per_atom": 17, "magnetic_order": "antiferromagnetic", "kind_of_order_is_decided_in_this_method": false}, "notes_on_the_results": {"notes": ["Within 1.5 eV of the Fermi level the density of states, per eV and atom and averaged over about 0.1 eV, is highest (1.09) at the upper end of that range. Within 1.5 eV of the Fermi level it is lowest (0.31) at +0.80 eV.", "The remaining notes are on the crystal's structure and ground state.", "The magnetic order is undecided, since the lowest states are too close to rank with confidence."]}, "run_times": {"this_property": ["Our DFT code, r²SCAN single point with density of states (12 atoms, 300 k-points, 1,805-point k-mesh for the density of states, spin-polarised): 54 s on 16 vCPUs (AMD EPYC)."]}}